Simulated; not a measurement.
{"formula": "TiV6Mo2", "space_group": "C2/m", "property": "relaxed structure and formation energy", "method": {"name": "r²SCAN", "program": "dft", "known_error": "On magnetic metals in our tests, it missed measured formation enthalpies by 0.08 eV per atom and volumes by 2% on average. Its competing phases and elements may have used any of our builds. Put on one zero, their energies agreed within 0.13 meV per atom in nine of ten, but about one magnetic run in fifty ended in another state."}, "notes": ["A learned potential took the relaxation's first steps, and DFT finished it. No distortion of lower symmetry was looked for, except any that an order of spins or orbitals brings, so the crystal may be unstable against one.", "The hull is built from a list of measured and predicted phases of these elements, in the same method. Most of those were relaxed by a learned potential and then loosely by DFT, which in a few left the potential's cell as it was.", "In our tests the cohesive energies of 22 transition metals missed by 0.4 eV per atom on average, and a compound carries its elements' errors in proportion.", "The states at the Fermi level are averaged over about 0.1 eV.", "A label such as V1 counts that element's sites, in the structure's order.", "The formation energy is relative to ω-Ti (lower in r²SCAN than its usual form), bcc V and bcc Mo.", "Our list of phases has no other structure of this formula, so none was compared."], "caution": "Some of these results are doubtful; see the notes after them.", "structure": {"cell": {"a": 9.647, "b": 3.048, "c": 9.185, "beta": 108.82}, "sites": [["Ti", "2a", 0, 0, 0], ["V", "4i", 0.0072, 0, 0.3376], ["V", "4i", 0.3264, 0, 0.1189], ["V", "4i", 0.3363, 0, 0.4416], ["Mo", "4i", 0.329, 0, 0.7693]], "relaxed_in": "r²SCAN", "before_relaxation": {"source": "a calculated one from the Alexandria database", "space_group": "C2/m", "cell": {"a": 9.694, "b": 3.059, "c": 9.214, "beta": 108.99}, "sites": [["Ti", "2a", 0, 0, 0], ["V", "4i", 0.0054, 0, 0.3363], ["V", "4i", 0.3258, 0, 0.1172], ["V", "4i", 0.3365, 0, 0.4426], ["Mo", "4i", 0.3292, 0, 0.7703]]}}, "values": {"formation_energy_eV_per_atom": -0.049, "energy_above_hull_meV_per_atom": 26, "cohesive_energy_eV_per_atom": 4.93, "band_gap_eV": 0.0, "states_at_fermi_level_per_eV_per_atom": 1.21, "unenhanced_sommerfeld_coefficient_mJ_per_K2_per_mol_of_atoms": 2.84, "density_g_per_cm3": 7.09, "volume_Å3_per_atom": 14.2, "magnetic_order": "antiferromagnetic", "kind_of_order_is_decided_in_this_method": false, "net_moment_μB_per_formula_unit": 0.0, "dimensions_of_bonding": 3, "is_polar": false, "nearest_neighbours_Å": {"V–Mo": 2.57, "V–V": 2.6, "Ti–Mo": 2.7}, "neighbours": {"Ti": "4 Mo at 2.70 Å, 8 V (4 at 2.74, 2 at 2.98 and 2 at 3.08 Å) and 2 Ti at 3.05 Å", "V1": "10 V (6 at 2.60 to 2.67 and 4 at 3.01 to 3.05 Å), 3 Mo (2 at 2.61 and 1 at 3.07 Å) and 1 Ti at 3.08 Å", "V2": "4 Mo (2 at 2.57, 1 at 3.15 and 1 at 3.22 Å), 7 V at 2.67 to 3.05 Å and 3 Ti (2 at 2.74 and 1 at 2.98 Å)", "V3": "3 Mo (2 at 2.57 and 1 at 3.03 Å) and 11 V at 2.60 to 3.05 Å", "Mo": "10 V (6 at 2.57 to 2.61 and 4 at 3.03 to 3.22 Å), 2 Ti at 2.70 Å and 2 Mo at 3.05 Å"}, "lowest_mixture_of_other_formulas": [{"formula": "V3Mo2", "space_group": "R-3m", "share_of_atoms": 0.533, "formation_energy_eV_per_atom": -0.121, "structure_is_by_analogy": true}, {"formula": "TiV2", "space_group": "I4/mmm", "share_of_atoms": 0.333, "formation_energy_eV_per_atom": -0.016, "structure_is_from": "Alexandria"}, {"formula": "V14Mo", "space_group": "P-1", "share_of_atoms": 0.133, "formation_energy_eV_per_atom": -0.04, "structure_is_from": "our own calculations"}], "energy_above_that_mixture_meV_per_atom": 26}, "notes_on_the_results": {"notes": ["The relaxed crystal is itself among the listed phases, one from Alexandria.", "The magnetic order is undecided, since the lowest states are too close to rank with confidence. DFT often gives a metal weak moments that the real one lacks, so this one's may not be real.", "In its magnetic order, a distortion strains the crystal by up to 0.3%, which is averaged out in the structure that is given."]}, "run_times": {"relaxation_and_ground_state": ["The learned potential PET-OMat, first guess at the structure, which DFT may not use (9 atoms): 8 s on 4 vCPUs (AMD EPYC).", "r²SCAN single point, 2 runs (9 atoms): 11 s (288 k-points, light settings) and 16 s (108 k-points, spin-polarised) on 4 vCPUs (AMD EPYC).", "r²SCAN single point, 13 runs: from 8 s (9 atoms, 288 k-points, spin-polarised, light settings) to 74 s (18 atoms, 144 k-points, spin-polarised, light settings) on 16 vCPUs (AMD EPYC), summing to 5.4 min.", "r²SCAN relaxation, 4 runs: from 24 s (9 atoms, 800 k-points, 6 steps) to 79 s (18 atoms, 168 k-points, spin-polarised, 7 steps) on 16 vCPUs (AMD EPYC), summing to 3.0 min.", "r²SCAN single point, 3 runs (9 atoms, 288 k-points, spin-polarised, light settings): 1.7 to 2.0 min each on 16 vCPUs (AMD EPYC), summing to 5.4 min.", "r²SCAN single point with band energies, 2 runs (18 atoms, 400 k-points, bands at 252 k-points, spin-polarised): 1.9 to 2.2 min each on 16 vCPUs (AMD EPYC).", "Together these used 4.8 vCPU-hours."]}}